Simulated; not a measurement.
{"formula": "ThPd", "space_group": "Pnma", "property": "optical response and colour of a metal", "method": {"name": "r²SCAN", "program": "dft", "known_error": "In our tests on 21 metals, its reflectance near 633 nm missed the measured one by 4 percentage points in the median, but by 19 to 28 in copper, TiN and AuAl₂, and in an earlier test by 38 in VN."}, "notes": ["The spectrum is that of independent particles, without local fields or spin–orbit coupling. The free electrons' damping isn't calculated, but taken as 0.1 eV. The transitions between bands are smeared by 0.1 eV, and their lifetimes, which would smooth peaks and dips, are left out.", "A reflectance is a flat surface's at normal incidence, and the colour is that of its mirror reflection in daylight. They and ε are means over polarisations. The film is free-standing and has that mean ε, and the sunlight is AM1.5G. The sphere is far smaller than the wavelength, and a value for a range is a mean over photon energy. The dip is the lowest clear local minimum from 390 to 750 nm, and its place is only rough.", "The lowest plasmon is taken as the first energy at which ε₁ rises through zero with an ε₂ under 2, or under 5 if that zero is sharp. The strongest peak of energy loss can lie far higher. Over 8 eV ε₁ often grazes zero, so the plasmon can be many eV wide, and another zero could have counted. Its energy hasn't been tested against measurement."], "structure": {"cell": {"a": 7.313, "b": 4.562, "c": 5.856}, "sites": [["Th", "4c", 0.1804, 0.25, 0.1396], ["Pd", "4c", 0.0477, 0.25, 0.6492]], "relaxed_in": "r²SCAN", "starting_structure": "a measured one from the Crystallography Open Database"}, "values": {"unscreened_plasma_energy_of_free_electrons_eV": 3.57, "least_unscreened_plasma_energy_over_polarisations_eV": 3.24, "polarisation_of_plasmon_and_onset": "along c", "lowest_plasmon_eV": 12.5, "interband_onset_eV": null, "reflectance_percent": {"450 nm": 43, "550 nm": 59, "633 nm": 63, "650 nm": 63}, "permittivity_at_633_nm": {"ε1": -8.3, "ε2": 18}, "dip_in_reflectance": {"wavelength_nm": 420, "reflectance_percent": 40}, "interband_ε2": {"0.5 eV": 74, "0.75 eV": 55, "1 eV": 49, "1.25 eV": 45, "1.5 eV": 31, "2 eV": 17, "3 eV": 10, "5 eV": 10}, "plasmonic_quality_−ε1/ε2_at_633_nm": 0.46, "colour_CIELAB": {"L*": 81, "a*": -2, "b*": 14, "C*": 14}, "sunlight_absorbed_by_an_opaque_piece_percent": 38, "daylight_through_a_10_nm_film_percent": 28, "width_of_hyperbolic_range_eV": 0.0, "absorption_of_a_small_sphere_in_water_um2_per_um3": {"400 to 700 nm": 20, "700 to 1350 nm": 3.9}, "mean_interband_ε2_from_800_to_2500_nm": 49}, "ground_state": {"method": "r²SCAN", "program": "dft", "energy_above_hull_meV_per_atom": 0, "magnetic_order": "none"}, "notes_on_the_results": {"notes": ["The free electrons' plasma energy is 3.57 eV (3.5 along a, 3.2 along b and 4.0 along c). The plasmon is given for light polarised along c, where the crystal conducts best. That polarisation's ε₁ first rises through zero at 2.87 eV, but with an ε₂ of 8.1 that is too damped to count as a plasmon. The lowest zero that is sharp, or has little loss, is the plasmon at 12.50 eV.", "Up to 8 eV, the mean ε₂ of the transitions between bands has a local peak of 12 at 3.5 eV. For light polarised along c, the ε₂ of the transitions between bands is already over 1 at 0.3 eV, the lowest energy that is looked at, so no onset is given. A clear window, in which it stays under 1 just above the plasmon, is looked for only where the plasmon lies under 5 eV.", "At 633 nm, depending on the polarisation, it reflects 62% along a, 59% along b and 67% along c, a contrast of 8 points.", "Between 0.5 and 5 eV, a small sphere of it in water absorbs with its most prominent peak at 2.72 eV, where its cross-section for each volume is 30 μm² per μm³ and ε is −2.4 + 8.2i for the polarisation that absorbs most. By 5 eV that cross-section has risen further, to 50. The sphere's plasmon needs ε₁ near −3.5 and a small ε₂.", "From 3.47 eV to 4.81 eV, ε₁ is negative for one polarisation and positive for another, and that is the widest of several such stretches. But to count as hyperbolic it has to be larger in size than ε₂ in both, and no such range is 0.05 eV wide. Within that stretch it comes nearest at 3.76 eV, where ε is −1.5 + 11i along a, 1.6 + 9.8i along b and 0.13 + 12i along c."]}, "run_times": {"this_property": ["r²SCAN single point with independent-particle optics (8 atoms, 320 k-points, 123 empty bands): 42 min on 4 vCPUs (AMD EPYC)."]}}